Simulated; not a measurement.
{"formula": "Ca3Ti2O7", "space_group": "Cmcm", "property": "electric field gradients and quadrupole couplings", "method": {"name": "r²SCAN", "program": "dft", "known_error": "In our tests on 74 crystals, 83 quadrupole couplings of various elements lay typically 10% from the measured ones, and within 25% four times in five, though small ones can be far off."}, "notes": ["The gradients are for atoms at rest. Vzz is the tensor's principal value of largest size. A coupling is the size of eQVzz/h, for the isotope's tabulated quadrupole moment Q (Stone, IAEA, INDC(NDS)-0833, 2021). A site's number counts its element's sites in the structure's order.", "The remaining notes are on the crystal's structure and ground state.", "The gap in r²SCAN is typically 20 to 30% too narrow, by our tests."], "caution": "Some of these results are doubtful; see the notes after them.", "structure": {"cell": {"a": 19.218, "b": 5.489, "c": 5.41}, "sites": [["Ca", "4c", 0, 0.2415, 0.25], ["Ca", "8g", 0.1864, 0.2354, 0.25], ["Ti", "8g", 0.1002, 0.7469, 0.25], ["O", "4c", 0, 0.6717, 0.25], ["O", "8e", 0.0839, 0, 0], ["O", "8e", 0.3858, 0, 0], ["O", "8g", 0.1986, 0.8175, 0.25]], "relaxed_in": "r²SCAN", "starting_structure": "a calculated one from the Open Quantum Materials Database"}, "values": {"sites": {"Ca1": {"Vzz_1e21_V_per_m2": -2.21, "asymmetry": 0.66, "isotope": "43Ca", "quadrupole_coupling_size_MHz": 2.19, "highest_NQR_line_MHz": 0.447}, "Ca2": {"Vzz_1e21_V_per_m2": -2.91, "asymmetry": 0.83, "isotope": "43Ca", "quadrupole_coupling_size_MHz": 2.87, "highest_NQR_line_MHz": 0.569}, "Ti": {"Vzz_1e21_V_per_m2": -1.43, "asymmetry": 0.97, "Vzz_axis": "towards a neighbouring O", "isotope": "49Ti", "quadrupole_coupling_size_MHz": 8.55, "highest_NQR_line_MHz": 1.65}, "O1": {"Vzz_1e21_V_per_m2": -1.35, "asymmetry": 0.44, "isotope": "17O", "quadrupole_coupling_size_MHz": 0.833, "highest_NQR_line_MHz": 0.241}, "O2": {"Vzz_1e21_V_per_m2": 1.22, "asymmetry": 0.66, "isotope": "17O", "quadrupole_coupling_size_MHz": 0.755, "highest_NQR_line_MHz": 0.211}, "O3": {"Vzz_1e21_V_per_m2": -1.6, "asymmetry": 0.77, "isotope": "17O", "quadrupole_coupling_size_MHz": 0.989, "highest_NQR_line_MHz": 0.272}, "O4": {"Vzz_1e21_V_per_m2": 1.37, "asymmetry": 0.51, "isotope": "17O", "quadrupole_coupling_size_MHz": 0.848, "highest_NQR_line_MHz": 0.243}}}, "ground_state": {"method": "r²SCAN", "program": "dft", "energy_above_hull_meV_per_atom": 20, "magnetic_order": "none"}, "notes_on_the_results": {"notes": ["Where the asymmetry is near 1, Vzz's sign and axis say little.", "The remaining notes are on the crystal's structure and ground state.", "Another structure of this formula, one from the Materials Project in space group Cmc2_1, lies 9 meV per atom below the crystal."]}, "run_times": {"this_property": ["r²SCAN single point with electric field gradients (24 atoms, 128 k-points): 20 s on 4 vCPUs (AMD EPYC)."]}}